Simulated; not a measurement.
{"formula": "BaZn(CO3)F2", "space_group": "P6_3/m", "property": "spin–orbit splittings at the band edges", "method": {"name": "r²SCAN with spin–orbit coupling", "program": "dft", "known_error": "In our tests on 11 semiconductors with no atom heavier than tellurium, r²SCAN's split-off energies were typically 5% under the measured ones (in Carrier and Wei, arXiv:cond-mat/0403409), while its gaps are usually too narrow, and its spin splittings have had only one test against measurement (Sakano et al., arXiv:1205.3005)."}, "notes": ["The bands, and so the gap, were made self-consistent with spin–orbit coupling, with no atom moved.", "The crystal has an inversion, which with time reversal keeps every level twofold, so no band's spins are split.", "Coordinates of k are in the reciprocal axes of the conventional cell.", "The remaining notes are on the crystal's structure and ground state.", "The gap in r²SCAN is typically 20 to 30% too narrow, by our tests."], "structure": {"cell": {"a": 4.852, "c": 9.816}, "sites": [["Ba", "2b", 0, 0, 0], ["Zn", "2c", "1/3", "2/3", 0.25], ["C", "2d", "2/3", "1/3", 0.25], ["O", "6h", 0.3777, 0.1035, 0.25], ["F", "4f", "1/3", "2/3", 0.0457]], "relaxed_in": "r²SCAN", "starting_structure": "a measured one from the Crystallography Open Database"}, "values": {"r²SCAN_gap_without_the_coupling_eV": 5.78, "r²SCAN_gap_with_the_coupling_eV": 5.78, "valence_top_at": "near k = (0.23, 0.1, 0.4)", "conduction_bottom_at": "Γ", "valence_spin_splitting_meV": 0, "valence_spin_splitting_coefficient_α_eV_Å": 0, "conduction_spin_splitting_meV": 0, "conduction_spin_splitting_coefficient_α_eV_Å": 0}, "ground_state": {"method": "r²SCAN", "program": "dft", "energy_above_hull_meV_per_atom": 0, "magnetic_order": "none"}, "notes_on_the_results": {"notes": ["Without the coupling, neither edge is a threefold level that lies clear of the other bands, so no split-off energy is given."]}, "run_times": {"this_property": ["r²SCAN+SOC single point with band energies (16 atoms, 75 k-points, with a search for the band edges): 2.7 min on 16 vCPUs (AMD EPYC)."]}}